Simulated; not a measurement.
{"formula": "TaRuP", "space_group": "Pnma", "property": "electric field gradients and quadrupole couplings", "method": {"name": "r²SCAN", "program": "dft", "known_error": "In our tests on 74 crystals, 83 quadrupole couplings of various elements lay typically 10% from the measured ones, and within 25% four times in five, though small ones can be far off."}, "notes": ["The gradients are for atoms at rest. Vzz is the tensor's principal value of largest size. A coupling is the size of eQVzz/h, for the isotope's tabulated quadrupole moment Q (Stone, IAEA, INDC(NDS)-0833, 2021).", "Spin–orbit coupling is left out, which can move the gradients at and beside Ta. In our tests it moved some heavy elements' by next to nothing, and Bi's in Bi₂Se₃ by over half."], "caution": "Some of these results are doubtful; see the notes after them.", "values": {"sites": {"Ta": {"Vzz_1e21_V_per_m2": -13.7, "asymmetry": 0.24, "isotope": "181Ta", "quadrupole_coupling_size_MHz": 1048, "highest_NQR_line_MHz": 223}, "Ru": {"Vzz_1e21_V_per_m2": -1.5, "asymmetry": 0.67, "Vzz_axis": "along b", "isotope": "101Ru", "quadrupole_coupling_size_MHz": 16.7, "highest_NQR_line_MHz": 4.67}, "P": {"Vzz_1e21_V_per_m2": 1.03, "asymmetry": 0.37}}}, "structure": {"cell": {"a": 6.301, "b": 3.711, "c": 7.162}, "sites": [["Ta", "4c", 0.0244, 0.25, 0.1718], ["Ru", "4c", 0.1451, 0.25, 0.5636], ["P", "4c", 0.2678, 0.25, 0.8753]], "relaxed_in": "r²SCAN", "starting_structure": "a calculated one from the Materials Project"}, "ground_state": {"method": "r²SCAN", "program": "dft", "energy_above_hull_meV_per_atom": 0, "magnetic_order": "none"}, "notes_on_the_results": {"notes": ["By Löwdin's projections, Ru's d orbitals hold 7.50 electrons, and dxy + dx²−y² − (dxz + dyz)/2 − dz² is −0.06, with z along the axis of Vzz. These counts move charge from anions to cations, so they compare only between sites with like neighbours, and to about 0.03 electron. A positive imbalance makes Vzz more positive, but uneven p orbitals, which aren't counted, often outweigh it.", "At Ta and P, a coarser mesh of k-points may change the gradient by up to a quarter, or by 0.04 × 10²¹ V/m² where it is small."]}, "run_times": {"this_property": ["r²SCAN single point with electric field gradients (12 atoms, 1,120 k-points): 13 s on 16 vCPUs (Intel Xeon).", "r²SCAN single point with electric field gradients (12 atoms, 540 k-points): 26 s on 4 vCPUs (AMD EPYC).", "r²SCAN single point (12 atoms, 540 k-points): 39 s on 4 vCPUs (AMD EPYC).", "Together these used 7.8 vCPU-minutes."]}}